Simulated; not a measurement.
{"formula": "CaSnGe", "space_group": "P3m1", "property": "optical response and colour of a metal", "method": {"name": "r²SCAN", "program": "dft", "known_error": "In our tests on 21 metals, its reflectance near 633 nm missed the measured one by 4 percentage points in the median, but by 19 to 28 in copper, TiN and AuAl₂, and in an earlier test by 38 in VN."}, "notes": ["The spectrum is that of independent particles, without local fields or spin–orbit coupling. The free electrons' damping isn't calculated, but taken as 0.1 eV. The transitions between bands are smeared by 0.1 eV, and their lifetimes, which would smooth peaks and dips, are left out.", "A reflectance is a flat surface's at normal incidence, and the colour is that of its mirror reflection in daylight. They and ε are means over polarisations. The film is free-standing and has that mean ε, and the sunlight is AM1.5G. The sphere is far smaller than the wavelength, and a value for a range is a mean over photon energy."], "caution": "Some of these results are doubtful; see the notes after them.", "structure": {"cell": {"a": 4.228, "c": 5.194}, "sites": [["Ca", "1a", 0, 0, 0], ["Sn", "1b", "1/3", "2/3", 0.4352], ["Ge", "1c", "2/3", "1/3", 0.6665]], "relaxed_in": "r²SCAN", "starting_structure": "a calculated one from the Alexandria database"}, "values": {"unscreened_plasma_energy_of_free_electrons_eV": null, "polarisation_of_plasmon_and_onset": "none, as they are those of the mean ε", "lowest_plasmon_eV": null, "interband_onset_eV": 0.53, "reflectance_percent": {"450 nm": 52, "550 nm": 52, "633 nm": 47, "650 nm": 46}, "permittivity_at_633_nm": {"ε1": 23, "ε2": 13}, "interband_ε2": {"0.5 eV": 0.63, "0.75 eV": 5.0, "1 eV": 6.9, "1.25 eV": 9.8, "1.5 eV": 8.9, "2 eV": 14, "3 eV": 24, "5 eV": 7.3}, "colour_CIELAB": {"L*": 77, "a*": -4, "b*": -1, "C*": 4}, "sunlight_absorbed_by_an_opaque_piece_percent": 54, "daylight_through_a_10_nm_film_percent": 18, "width_of_hyperbolic_range_eV": 0.0, "absorption_of_a_small_sphere_in_water_um2_per_um3": {"400 to 700 nm": 7.3, "700 to 1350 nm": 2.1}, "mean_interband_ε2_from_800_to_2500_nm": 6.8}, "ground_state": {"method": "r²SCAN", "program": "dft", "energy_above_hull_meV_per_atom": 41, "magnetic_order": "none"}, "notes_on_the_results": {"notes": ["In this method it is a semimetal, whose few free carriers depend on how the Fermi level is smeared. Their plasma energy comes out about 1.4 eV (1.4 across c and 1.3 along c), which is too rough to count as a value, and the plasmon gets none either.", "Up to 8 eV, the mean ε₂ of the transitions between bands has a local peak of 28 at 2.5 eV. It first reaches 1 at 0.53 eV.", "At 633 nm, depending on the polarisation, it reflects 48% across c and 45% along c, a contrast of 3 points.", "The absorption of a small sphere of it in water has no strong, clear peak between 0.5 and 5 eV, but rises to 61 μm² per μm³ by 5 eV. The sphere's plasmon needs ε₁ near −3.5 and a small ε₂.", "From 3.19 eV to 3.76 eV, ε₁ is negative for one polarisation and positive for another, and that is the widest of several such stretches. But to count as hyperbolic it has to be larger in size than ε₂ in both, and no such range is 0.05 eV wide. Within that stretch it comes nearest at 3.56 eV, where ε is −11 + 23i across c and 4.7 + 15i along c."]}, "run_times": {"this_property": ["r²SCAN single point with independent-particle optics (3 atoms, 900 k-points, 48 bands, k·p interpolation between the k-points): 37 s on 4 vCPUs (AMD EPYC)."]}}